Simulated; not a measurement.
{"formula": "Fe2Co2Ni5", "space_group": "C2/m", "property": "Bader charges", "method": {"name": "r²SCAN, with Bader's analysis of the density", "program": "our DFT code", "known_error": "In our tests on over 100 crystals, our DFT code's and VASP's mean charges of an element differed by 0.01 e in the median, and by about 0.3 e at most, in perchlorates, where our DFT code's match a calculation with all the electrons."}, "notes": ["A Bader charge is not an oxidation state: in a salt it's usually smaller, and in an alloy it also counts how the atoms share the space.", "Our own script averages the atoms' charges, and gives any maximum of the density on a bond between two like atoms of a non-metal or metalloid to those atoms.", "Electrons between the atoms, as in an electride, count as an atom's unless the density has a maximum there.", "The remaining notes are on the crystal's structure and ground state.", "r²SCAN puts the magnetic metals Cr, Fe and Co too low in energy beside many of their compounds, so one that has been made can seem unstable, most of all where that element is among its competing phases.", "r²SCAN can give a metal moments that are too large, or that the real one lacks, and can choose the wrong order."], "structure": {"cell": {"a": 10.535, "b": 3.466, "c": 5.682, "beta": 109.09}, "sites": [["Fe", "4i", 0.4403, 0, 0.6695], ["Co", "4i", 0.224, 0, 0.3236], ["Ni", "2a", 0, 0, 0], ["Ni", "4i", 0.1106, 0, 0.6691], ["Ni", "4i", 0.3326, 0, 0.9985]], "relaxed_in": "r²SCAN", "starting_structure": "a calculated one from the Alexandria database"}, "values": {"mean_charges_e": {"Fe": 0.41, "Co": 0.04, "Ni": -0.18}, "mean_basin_volumes_Å3": {"Fe": 10.4, "Co": 10.9, "Ni": 11.1}}, "ground_state": {"method": "r²SCAN", "program": "our DFT code", "energy_above_hull_meV_per_atom": 67, "magnetic_order": "ferromagnetic"}, "run_times": {"this_property": ["Our DFT code, r²SCAN single point with Bader charges (9 atoms, 972 k-points, spin-polarised): 64 s on 16 vCPUs (AMD EPYC)."]}}